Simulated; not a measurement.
{"formula": "YbPtIn4", "space_group": "Cmcm", "property": "orbital make-up of the electronic states", "method": {"name": "r²SCAN, with Löwdin's projections of the states", "program": "our DFT code", "known_error": "In our tests on 61 crystals, our DFT code and VASP agreed within 0.05 eV on a centre and 1 point on a share nine times in ten, but another choice of orbitals often changes a share by 10 to 60% of itself, and typically moves a centre by 0.1 eV, or by 0.3 for an early metal's d and 0.7 for a metal's p."}, "notes": ["Our DFT code projects the states on free atoms' orbitals, made orthogonal by Löwdin's method, and our own script averages over energy, so counts and shares are approximate.", "A shell's centre is the mean energy of the middle 80% of its filled states, over all its element's atoms, and its marks are the means around their 10% and 90% points. Its count includes its share of the bonds, so a formally empty shell has one too.", "Energies are from the Fermi level, and states are counted down to −12 eV, or −17 for Yb 5d, In 5s and In 5p. A shell may have gaps between its marks, so its centre is a mean and needn't be a level. Weight in a distant band can pull a mark far out, and the centre too.", "Densities of states are of both spins, and are converged to about 5%, except beside narrow peaks and in dips. Those at the Fermi level are averaged over about 0.1 eV, so beside a steep edge they take in its tail.", "The rest of the states lies in shells that aren't named, such as most elements' outer s, or in no orbital, as between the atoms. Most metals' empty p shells aren't projected on, so their neighbours' counts and shares take in part of that weight.", "The d shell of Yb is wide enough to take in part of the neighbours' states, so its weight in the filled states and at the Fermi level can be too high.", "The remaining notes are on the crystal's structure and ground state.", "r²SCAN binds trivalent Yb too weakly, by about 0.6 eV for each Yb atom beyond its usual error, and divalent YbCl₂ by 0.4, in our tests against measurement. It also puts Yb's filled 4f levels too high, which narrows the gap of a compound of divalent Yb or closes it."], "caution": "The crystal's structure or ground state is in some doubt; see the notes after the results.", "structure": {"cell": {"a": 4.433, "b": 16.513, "c": 7.616}, "sites": [["Yb", "4c", 0, 0.3699, 0.25], ["Pt", "4c", 0, 0.7278, 0.25], ["In", "4a", 0, 0, 0], ["In", "4c", 0, 0.5633, 0.25], ["In", "8f", 0, 0.1816, 0.0482]], "relaxed_in": "r²SCAN", "starting_structure": "a measured one from the Crystallography Open Database"}, "values": {"filled_shells": {"Yb 5d": {"electrons_per_atom": 1.8, "centre_eV": -3.34, "lower_mark_eV": -7.7, "upper_mark_eV": -0.5}, "Yb 4f": {"electrons_per_atom": 13.8, "centre_eV": -0.33, "lower_mark_eV": -0.4, "upper_mark_eV": -0.3}, "Pt 5d": {"electrons_per_atom": 9.0, "centre_eV": -3.62, "lower_mark_eV": -5.0, "upper_mark_eV": -2.2}, "In 5s": {"electrons_per_atom": 1.0, "centre_eV": -5.72, "lower_mark_eV": -8.9, "upper_mark_eV": -1.8}, "In 5p": {"electrons_per_atom": 2.0, "centre_eV": -3.32, "lower_mark_eV": -7.5, "upper_mark_eV": -0.6}}, "states_at_the_fermi_level_per_eV_per_atom": 0.46, "mean_states_per_eV_per_atom_in_ranges_from_the_fermi_level": {"−1.5 to 0 eV": 1.95, "−0.3 to 0 eV": 2.53, "0 to 0.3 eV": 0.35, "0 to 1.5 eV": 0.33}, "shares_at_the_fermi_level_percent": {"In 5p": 36, "Yb 4f": 35, "Yb 5d": 12, "In 5s": 8, "Pt 5d": 6, "the rest": 3}, "states_at_the_fermi_level_per_eV_per_atom_of_its_element": {"Yb 5d": 0.33, "Yb 4f": 0.96, "Pt 5d": 0.17, "In 5s": 0.054, "In 5p": 0.25}}, "ground_state": {"method": "r²SCAN", "program": "our DFT code", "energy_above_hull_meV_per_atom": 13, "magnetic_order": "none"}, "notes_on_the_results": {"notes": ["Within 1.5 eV of the Fermi level the density of states, per eV and atom and averaged over about 0.1 eV, is highest (10.34) at −0.35 eV. It stays above half of that from −0.42 to −0.23 eV. Within 1.5 eV of the Fermi level it is lowest (0.23) at +0.60 eV.", "These states are calculated without spin–orbit coupling, which would split In 5p, Pt 5d and Yb 4f.", "The remaining notes are on the crystal's structure and ground state.", "Spin–orbit coupling takes the ground state's density of states at the Fermi level from 0.46 to 0.83 per eV per atom. So large a change may come from a sharp peak, and is then unreliable."]}, "run_times": {"this_property": ["Our DFT code, r²SCAN single point with density of states (12 atoms, 320 k-points, 2,025-point k-mesh for the density of states): 60 s on 16 vCPUs (AMD EPYC)."]}}